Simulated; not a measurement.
{"property": "hyperfine couplings of a paramagnetic defect, as ESR and ENDOR would see them", "host": "4H-SiC", "formula": "SiC", "defect": "Cr on a site of Si", "symbol": "Cr_Si", "charge": 1, "spin_S": "1/2", "lies_on": "the hexagonal site of Si", "method": "Every coupling is calculated by DFT, and not measured, in the plane-wave PAW program VASP 6.6.1 (a patched build), with the tensors as in Szász, Hornos, Marsman and Gali (Phys. Rev. B 88, 075202). Each is under its method's name: the screened hybrid HSE06; DD-PBE0, an unscreened hybrid with a share of 1/ε∞ = 0.151 of exact exchange (with ε∞ from r²SCAN in our DFT code); the meta-GGA r²SCAN; or the GGA PBEsol. With less exact exchange a trapped carrier tends to spread further. The cell has 160 sites, on r²SCAN's lattice from our DFT code, with the Γ point alone, a cutoff of 400 eV and the PAW files C, Cr_pv and Si_GW. The starting structure and the spin came from an earlier search over sites, shapes and spins, in r²SCAN and HSE06 in our DFT code. HSE06 relaxed it at that spin, aiming at forces under 0.05 eV/Å. Each method was then made self-consistent at that one structure and spin, from HSE06's orbitals. To show the one k-point's error, which is probably smaller in the hybrids, PBEsol was also run on a 2×2×2 Monkhorst–Pack mesh. The contact term includes VASP's perturbative term for the core's polarisation at C and Cr, which VASP finds with a GGA's potential in every method. It leaves out the frozen core's polarisation at Si. The calculation is scalar-relativistic, with no spin–orbit coupling, and so has no g shift and no orbital term. It has no vibrations either. Nuclear spins, moments and abundances are from EasySpin's table, after Stone (IAEA INDC(NDS)-0658 and 0650).", "lab_check": "For transition-metal guests' own nuclei, the method missed its check against 28 measured couplings: HSE06's median error in a coupling's size was 39%, with 8 within 30%. DD-PBE0's was 39%, r²SCAN's 51% and PBEsol's 48%. Even the 16 d³ and d⁵ ions of V to Fe, which have little orbital moment, were all too small in size in HSE06, by 30 to 57%. The 5 d⁷ and d⁸ ions of Co, Ni and Cu, whose orbital term is left out, were all too large, by 15 to 216%. For nuclei other than transition-metal guests' own, the method passed its check against 73 measured couplings of 45 centres: HSE06's median error in a coupling's size was 7%, with 65 within 30%. DD-PBE0's was 7%, r²SCAN's 10% and PBEsol's 19%. HSE06's median error in 16 measured quadrupole couplings' sizes was 8%, and 58 of 71 centres had the point group of their source's model. Signs weren't checked, and many of the measured values were read from abstracts or from others' tables. Another 8 measured centres have no finished calculation.", "known_error": "In tests in HSE06 on a few centres, the largest coupling of the atom with the most spin changed by up to 7% in a cell twice as large (5 centres, in SiC, AlN, Si₃N₄ and HfO₂), by up to 3% with a higher cutoff and finer grids (9 centres), and by under 1% when relaxed further (10). In the first two of those tests, weaker couplings changed by up to 11% and 6%. All of those were at the Γ point. For five more centres in smaller cells of InGaZnO₄, In₂O₃ and ZnO, three of them at a mean-value point, the higher cutoff and finer grids changed none by over 4%. In narrower gaps the spin reaches further, and the errors are larger: for Se⁺ in Si, in PBEsol, 512 sites on a mesh changed the nearest Si's coupling by about 20%, and a weaker one by over a factor of two. Each PAW file was tested on a few small radicals or free ions, against all-electron X2C in PySCF in the same functional, with the coupling's operator by our own code. Each isotope below has VASP's error in a for the worst test with s-like spin, and for the worst with pure p or d spin, whose a comes from polarisation alone, where there was such a test. Those errors are percentages of the all-electron HSE06 value, and a positive one lies on the side away from zero. With p or d spin, much of r²SCAN's and PBEsol's difference from HSE06 in a is this error in the core's treatment, so b and the atoms' spins compare the functionals more fairly. The field gradients weren't tested in that way. Quadrupole couplings of B, Zn, Ga, Ge and In may be somewhat off. Searching 47 defects again, with three times the random moves, found a state that was over 0.1 eV lower at 5 of their 154 stable charges (3%), all in oxides.", "definitions": "Couplings are for H = S·A·I, with the state's whole spin S, and include the sign of the isotope's magnetic moment. The isotropic part a is the contact term. The axial part b is half of the dipolar principal value of largest size, so an axial tensor has a + 2b along its axis and a − b across it. At g = 2, 28.0 MHz splits a line by 1 mT. Vzz is the electric field gradient's principal value of largest size, and η is |Vxx − Vyy|/|Vzz|. In the methods other than HSE06, b and Vzz are from the principal values whose axes lie nearest to HSE06's. An atom's spin is the net spin, in electrons, of all the space that is nearer to it than to any other atom, so a vacancy's is shared among its neighbours. The parts by angular momentum are those within its PAW sphere, which misses much of a diffuse orbital and can take in some of a neighbour's. Places are in Å from the defect's middle. They and the axes are in the Cartesian frame of the primitive cell below. A small v is a vacancy.", "notes": ["In PBEsol on the mesh a level is partly filled, or a filled one lies above an empty one, so there the state isn't a gapped ground state at this spin.", "For Cr in r²SCAN we replaced the core term by that atom's d spin times the ratio of the two in the other methods. ", "Spin lies in the d shell of Cr. Except in high-spin d⁵ and octahedral d³, the missing orbital term can change its couplings by up to a factor of three, or even their sign."], "structure_in_HSE06": {"in_words": "One Cr lies on a 4-fold site of Si, with 4 C at 1.89 to 1.90 Å.", "atoms_as_element_x_y_z_spin": ["Cr 0.00 0.00 0.00 1.25", "C 0.00 0.00 1.89 -0.06", "C -1.53 0.92 -0.63 -0.06", "C 0.01 -1.79 -0.61 -0.06", "C 1.54 0.91 -0.64 -0.06"]}, "spin_on_all_atoms_by_element": {"HSE06": {"C": -0.3, "Cr": 1.25, "Si": 0.05}, "DD-PBE0": {"C": -0.22, "Cr": 1.16, "Si": 0.06}, "r²SCAN": {"C": -0.24, "Cr": 1.17, "Si": 0.07}, "PBEsol": {"C": -0.13, "Cr": 1.04, "Si": 0.08}, "PBEsol on the mesh": {"C": -0.14, "Cr": 1.06, "Si": 0.08}}, "isotopes": {"⁵³Cr": {"I": "3/2", "γ/2π_MHz/T": -2.411, "Q_barn": -0.15, "natural_abundance_percent": 9.501, "tests_on_radicals": {"with pure d spin": {"all_electron_a_in_HSE06_MHz": 62.9, "VASP's_error_percent": {"HSE06": 1, "r²SCAN": 27, "PBEsol": 7}}}}, "¹³C": {"I": "1/2", "γ/2π_MHz/T": 10.708, "natural_abundance_percent": 1.07, "tests_on_radicals": {"with s-like spin": {"all_electron_a_in_HSE06_MHz": 288, "VASP's_error_percent": {"HSE06": 1, "r²SCAN": 9, "PBEsol": 5}}, "with pure p spin": {"all_electron_a_in_HSE06_MHz": 83.2, "VASP's_error_percent": {"HSE06": 5, "r²SCAN": 40, "PBEsol": 19}}, "VASP's_error_in_b_in_HSE06_percent": 3}}, "²⁹Si": {"I": "1/2", "γ/2π_MHz/T": -8.465, "natural_abundance_percent": 4.6832, "tests_on_radicals": {"with s-like spin": {"all_electron_a_in_HSE06_MHz": -416, "VASP's_error_percent": {"HSE06": 1, "r²SCAN": -5, "PBEsol": 2}}, "with pure p spin": {"all_electron_a_in_HSE06_MHz": -145, "VASP's_error_percent": {"HSE06": 3, "r²SCAN": -15, "PBEsol": 8}}, "VASP's_error_in_b_in_HSE06_percent": -1}}}, "about_the_shells": "No symmetry was imposed on the runs. The approximate point group has those of the crystal's operations that keep the nearby atoms within 0.07 Å (0.2 Å in a flexible network, if its bonds match), and the main spins and their couplings within 15%, in HSE06 or on a mesh if one was run. Spins and tensors are averaged over it, since the supercell and its k-point often have less symmetry than the defect. Where they split like nuclei by more than that, the group found is too low. A shell is the nuclei of one element that lie about as far from the defect's middle and whose principal values match within about 5% of the largest, by symmetry or by chance. Its values are their mean, and its place, neighbours and axis are those of one of them. Only the defect's own atoms, those with the most spin and the most strongly coupled are given, and none that lies nearly as close to the defect's image in the next cell. The values are for one frozen structure, whose spin can be gathered on fewer atoms than ESR finds. A real centre that hops or tunnels between like distortions shows their average, and one on another of the host's sites may differ.", "approximate_point_group": "C1", "shells": [{"nucleus": "⁵³Cr", "count": 1, "role": "the defect's own and the one with the most spin in HSE06", "place_Å": "0.00 0.00 0.00", "neighbours": "4 C at 1.89 to 1.90 Å", "spin_on_each_atom": {"HSE06": 1.247, "DD-PBE0": 1.159, "r²SCAN": 1.174, "PBEsol": 1.042, "PBEsol on the mesh": 1.06}, "spin_in_its_sphere_in_HSE06": {"s": 0.015, "p": -0.01, "d": 1.229}, "isotropic_a_MHz": {"HSE06": 15.9, "DD-PBE0": 16.5, "r²SCAN": 3.45, "PBEsol": 17.4, "PBEsol on the mesh": 17.7}, "core's_part_of_a_in_HSE06_MHz": 69.2, "axial_b_MHz": {"HSE06": 21.7, "DD-PBE0": 19.3, "r²SCAN": 17.7, "PBEsol": 15.0, "PBEsol on the mesh": 13.8}, "principal_values_in_HSE06_MHz": [59.4, -22.2, 10.6], "axis_of_b_in_HSE06": "-0.01 0.82 -0.57", "quadrupole_coupling_eQVzz/h_MHz": {"HSE06": -26.4, "DD-PBE0": -22.8, "r²SCAN": -21.5, "PBEsol": -16.4, "PBEsol on the mesh": -14.9}, "η_in_HSE06": 0.81}, {"nucleus": "¹³C", "count": 3, "place_Å": "-1.53 0.92 -0.63", "from_the_nearest_atom_with_the_most_spin_Å": 1.89, "neighbours": "1 Cr at 1.89 Å and 3 Si at 1.90 to 1.92 Å", "spin_on_each_atom": {"HSE06": -0.059, "DD-PBE0": -0.041, "r²SCAN": -0.04, "PBEsol": -0.021, "PBEsol on the mesh": -0.022}, "spin_in_its_sphere_in_HSE06": {"s": -0.005, "p": -0.044}, "isotropic_a_MHz": {"HSE06": -29.0, "DD-PBE0": -22.9, "r²SCAN": -23.6, "PBEsol": -17.8, "PBEsol on the mesh": -18.4}, "core's_part_of_a_in_HSE06_MHz": 8.46, "axial_b_MHz": {"HSE06": 2.63, "DD-PBE0": 2.04, "r²SCAN": 2.01, "PBEsol": 1.52, "PBEsol on the mesh": 1.18}, "principal_values_in_HSE06_MHz": [-33.7, -29.6, -23.8], "axis_of_b_in_HSE06": "0.12 0.70 0.70"}, {"nucleus": "¹³C", "count": 1, "place_Å": "0.00 0.00 1.89", "from_the_nearest_atom_with_the_most_spin_Å": 1.89, "neighbours": "1 Cr at 1.89 Å and 3 Si at 1.91 Å", "spin_on_each_atom": {"HSE06": -0.055, "DD-PBE0": -0.038, "r²SCAN": -0.039, "PBEsol": -0.017, "PBEsol on the mesh": -0.018}, "spin_in_its_sphere_in_HSE06": {"s": -0.005, "p": -0.041}, "isotropic_a_MHz": {"HSE06": -29.0, "DD-PBE0": -22.9, "r²SCAN": -23.4, "PBEsol": -17.7, "PBEsol on the mesh": -18.6}, "core's_part_of_a_in_HSE06_MHz": 7.79, "axial_b_MHz": {"HSE06": 3.46, "DD-PBE0": 3.02, "r²SCAN": 3.15, "PBEsol": 2.65, "PBEsol on the mesh": 1.77}, "principal_values_in_HSE06_MHz": [-33.3, -31.7, -22.1], "axis_of_b_in_HSE06": "0.98 0.22 -0.04"}, {"nucleus": "²⁹Si", "count": 2, "place_Å": "1.57 -2.67 0.02", "from_the_nearest_atom_with_the_most_spin_Å": 3.1, "neighbours": "4 C at 1.88 to 1.90 Å", "spin_on_each_atom": {"HSE06": 0.01, "DD-PBE0": 0.012, "r²SCAN": 0.013, "PBEsol": 0.014, "PBEsol on the mesh": 0.01}, "spin_in_its_sphere_in_HSE06": {"s": 0.003, "p": 0.006, "d": -0.001}, "isotropic_a_MHz": {"HSE06": -28.0, "DD-PBE0": -29.7, "r²SCAN": -33.3, "PBEsol": -35.2, "PBEsol on the mesh": -23.3}, "axial_b_MHz": {"HSE06": -2.09, "DD-PBE0": -2.32, "r²SCAN": -2.4, "PBEsol": -2.68, "PBEsol on the mesh": -2.03}, "principal_values_in_HSE06_MHz": [-32.2, -26.2, -25.6], "axis_of_b_in_HSE06": "0.75 -0.54 0.39"}, {"nucleus": "²⁹Si", "count": 1, "place_Å": "1.54 0.89 -2.55", "from_the_nearest_atom_with_the_most_spin_Å": 3.11, "neighbours": "4 C at 1.87 to 1.91 Å", "spin_on_each_atom": {"HSE06": 0.01, "DD-PBE0": 0.011, "r²SCAN": 0.012, "PBEsol": 0.013, "PBEsol on the mesh": 0.01}, "spin_in_its_sphere_in_HSE06": {"s": 0.003, "p": 0.006}, "isotropic_a_MHz": {"HSE06": -25.4, "DD-PBE0": -27.4, "r²SCAN": -30.9, "PBEsol": -33.0, "PBEsol on the mesh": -26.9}, "axial_b_MHz": {"HSE06": -2.22, "DD-PBE0": -2.42, "r²SCAN": -2.46, "PBEsol": -2.67, "PBEsol on the mesh": -1.97}, "principal_values_in_HSE06_MHz": [-29.8, -23.4, -23.0], "axis_of_b_in_HSE06": "-0.11 -0.11 0.99"}, {"nucleus": "²⁹Si", "count": 1, "place_Å": "1.57 0.90 2.52", "from_the_nearest_atom_with_the_most_spin_Å": 3.1, "neighbours": "4 C at 1.87 to 1.91 Å", "spin_on_each_atom": {"HSE06": 0.008, "DD-PBE0": 0.009, "r²SCAN": 0.009, "PBEsol": 0.011, "PBEsol on the mesh": 0.009}, "spin_in_its_sphere_in_HSE06": {"s": 0.002, "p": 0.006}, "isotropic_a_MHz": {"HSE06": -17.1, "DD-PBE0": -16.5, "r²SCAN": -18.4, "PBEsol": -15.4, "PBEsol on the mesh": -13.7}, "axial_b_MHz": {"HSE06": -2.0, "DD-PBE0": -2.22, "r²SCAN": -2.18, "PBEsol": -2.54, "PBEsol on the mesh": -1.83}, "principal_values_in_HSE06_MHz": [-21.1, -15.4, -14.8], "axis_of_b_in_HSE06": "0.75 0.56 0.35"}, {"nucleus": "²⁹Si", "count": 3, "place_Å": "1.54 2.70 0.02", "from_the_nearest_atom_with_the_most_spin_Å": 3.1, "neighbours": "4 C at 1.88 to 1.91 Å", "spin_on_each_atom": {"HSE06": 0.005, "DD-PBE0": 0.005, "r²SCAN": 0.006, "PBEsol": 0.005, "PBEsol on the mesh": 0.007}, "spin_in_its_sphere_in_HSE06": {"s": 0.002, "p": 0.003, "d": -0.001}, "isotropic_a_MHz": {"HSE06": -17.3, "DD-PBE0": -15.8, "r²SCAN": -19.5, "PBEsol": -14.8, "PBEsol on the mesh": -19.3}, "axial_b_MHz": {"HSE06": -1.16, "DD-PBE0": -1.02, "r²SCAN": -1.15, "PBEsol": -0.89, "PBEsol on the mesh": -1.48}, "principal_values_in_HSE06_MHz": [-19.6, -16.4, -15.8], "axis_of_b_in_HSE06": "0.18 0.98 0.12"}, {"nucleus": "²⁹Si", "count": 1, "place_Å": "-1.56 0.90 2.52", "from_the_nearest_atom_with_the_most_spin_Å": 3.1, "neighbours": "4 C at 1.87 to 1.91 Å", "spin_on_each_atom": {"HSE06": 0.004, "DD-PBE0": 0.004, "r²SCAN": 0.005, "PBEsol": 0.005, "PBEsol on the mesh": 0.007}, "spin_in_its_sphere_in_HSE06": {"s": 0.001, "p": 0.003, "d": -0.001}, "isotropic_a_MHz": {"HSE06": -12.9, "DD-PBE0": -11.1, "r²SCAN": -13.6, "PBEsol": -8.45, "PBEsol on the mesh": -11.6}, "axial_b_MHz": {"HSE06": -1.15, "DD-PBE0": -1.04, "r²SCAN": -1.17, "PBEsol": -0.98, "PBEsol on the mesh": -1.38}, "principal_values_in_HSE06_MHz": [-15.2, -12.2, -11.3], "axis_of_b_in_HSE06": "-0.55 0.68 0.49"}], "agreement_between_methods": {"about": "Each is against HSE06. The overlap is 1 − Σ|s − s′|/Σ(|s| + |s′|) over all atoms, and is 1 where their spins are the same. The counts and the mean are over the shells above that have a principal value of 5 MHz or more in HSE06, and the mean is of the changes' sizes, in the principal value whose axis lies nearest to that of HSE06's largest.", "DD-PBE0": {"overlap_of_the_atoms'_spins": 0.94, "shells_with_the_same_sign_of_a": "8 of 8", "same_strongest_shell": true, "mean_change_in_the_largest_principal_value_percent": 12}, "r²SCAN": {"overlap_of_the_atoms'_spins": 0.94, "shells_with_the_same_sign_of_a": "8 of 8", "same_strongest_shell": true, "mean_change_in_the_largest_principal_value_percent": 19}, "PBEsol": {"overlap_of_the_atoms'_spins": 0.85, "shells_with_the_same_sign_of_a": "8 of 8", "same_strongest_shell": true, "mean_change_in_the_largest_principal_value_percent": 27}}, "host_crystal": {"space_group": "P6_3mc", "primitive_cell_Å": ["3.0779 0.0000 0.0000", "-1.5390 2.6655 0.0000", "0.0000 0.0000 10.0772"], "supercell_matrix": [[0, 4, 0], [2, -1, -1], [-5, -2, 0]], "nearest_image_Å": 12.3}, "run_times": ["a rough start in PBEsol or PBEsol+U, an HSE06 relaxation, and the couplings in HSE06 and then in the three other methods, and in PBEsol on a mesh, in VASP (160 atoms): 17,992 s on 16 vCPUs (AMD EPYC)."]}